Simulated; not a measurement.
{"formula": "Mn2TiF8", "space_group": "C2/m", "property": "altermagnetism and spin splitting", "method": {"name": "r²SCAN+U (U = 1.7 eV on Mn and 1.4 eV on Ti)", "program": "dft", "known_error": "Its classing of a given order agreed with a second analysis for all 137 antiferromagnets in our tests, so it is as sure as the calculated order and structure."}, "notes": ["The remaining notes are on the crystal's structure and ground state.", "In our tests on five chlorides and bromides, the gap in r²SCAN with a U was up to 1.5 eV too narrow. We have tested no fluoride, whose gap may be several eV too narrow.", "r²SCAN+U can choose the wrong magnetic order, or give one to a crystal that really has none."], "structure": {"cell": {"a": 9.044, "b": 6.912, "c": 4.392, "beta": 104.69}, "sites": [["Mn", "4i", 0.3549, 0, 0.666], ["Ti", "2a", 0, 0, 0], ["F", "4i", 0.137, 0, 0.751], ["F", "4i", 0.4063, 0, 0.214], ["F", "8j", 0.1225, 0.1927, 0.247]], "relaxed_in": "r²SCAN+U (U = 1.7 eV on Mn and 1.4 eV on Ti)", "starting_structure": "a calculated one from the Alexandria database"}, "values": {"is_altermagnet": false, "largest_spin_moment_within_a_sphere_μB": 4.24}, "ground_state": {"method": "r²SCAN+U", "program": "dft", "energy_above_hull_meV_per_atom": 42, "magnetic_order": "antiferromagnetic"}, "notes_on_the_results": {"notes": ["In the calculated order, spins are parallel out to 3.31 Å, and opposed in all of the Mn–Mn pairs at 3.40 Å and in all at 4.03 Å. The real crystal's pattern can be another.", "It isn't an altermagnet, since a translation takes one spin's atoms to the other's, which makes the two spins' bands the same at every k-point. None of the orders that were searched is one."]}}